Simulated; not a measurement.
{"material": "amorphous SiO₂/largely crystalline HfO₂ with an oxide layer of 75% Tb and 25% Sc", "family": "dipole layers between amorphous silica and largely crystalline hafnia", "design": {"dopant": "Sc", "codopant": "Tb", "share": 75}, "added_cations_1e14_per_cm2": {"Sc": 1.81, "Tb": 5.44}, "method": "Learned potentials made this structure. NEP89 quenched the two films, and PET-MAD relaxed them, and then, with every mass set to 25 u, melted the middle of the stack at 5000 K, held it at 3200 K for 4.5 ps, cooled it to 1400 K in 9 ps and then to 100 K, and relaxed it. r²SCAN in our DFT code at 500 eV (PAW, Γ point, dipole correction) then relaxed it for up to 12 steps, towards 0.12 eV/Å. Atoms tagged 0 stayed where the potentials put them, and those tagged 2 moved as one body. The undoped stacks' and crystalline oxides' values were calculated beforehand in our DFT code, with the same PAW files. A threshold shift is the vacuum step of a blank, which is the same stack with a layer of HfO₂, less this stack's. The learned potential is poor for open 4f shells, so it melted Y in place of Tb, and only the DFT relaxation tells the two apart. There Tb is trivalent, with its 4f electrons held in the core, so their levels are left out of the gap.", "check_against_measurements": "This method missed its check: for six elements, differences between mean shifts were 0.32 V off, where 0.25 was allowed and predicting no change gives 0.44. That supports a large change's direction, and not its size. The other quantities are unchecked. Measured with Sc alone, in other stacks: −0.05 V for a whole film of its oxide, with fixed charge taken out (Adachi et al., ECS Transactions 11(4), 157, 2007). No measured shift was compared for Tb.", "limits": "There is no silicon channel, gate metal or fixed charge, and the layer was put at the interface by hand. The potentials have no explicit long-range electrostatics. PET-MAD's energies favour large dipoles more than r²SCAN's do, so it probably exaggerates differences between layers. The slab's free faces can set its gap. The melt's height is fixed by an assumed volume for each oxide, which the added thickness mostly repeats.", "note": "This is one small glass. Its step scatters from glass to glass by 0.6 to 1.2 V, depending on the layer, so only the mean of many is a prediction. A state's shares are as our DFT code divides it among the atoms, and another division would give other shares.", "caution": "Some of these results are doubtful; see the notes after them.", "zero_of_the_shifts": "The blank only adds HfO₂ to HfO₂, which should shift nothing, yet its vacuum step lies 0.26 ± 0.05 V from that of the stack with no layer, for an unknown cause. So the zero of these shifts is unsure by about that much, and those from the blank were mostly more negative than the measured ones. This layer's mean shift is negative from the blank and positive from the stack with no layer, so the calculation doesn't show which way it moves a threshold.", "threshold_shift_of_all_cells_V": {"mean": -0.254, "standard_error": 0.078, "cells": 127, "mean_from_the_stack_with_no_layer": 0.014}, "left_out_of_the_mean_because": "the gap was under 0.2 eV", "r2SCAN": {"vacuum_step_hafnia_less_silica_eV": -3.091, "slab_gap_eV": 0.041, "highest_filled_state_shares": {"O": 0.96, "Si": 0.04, "Hf": 0.0, "Tb": 0.0, "Sc": 0.0}, "lowest_empty_state_shares": {"O": 0.41, "Si": 0.0, "Hf": 0.58, "Tb": 0.0, "Sc": 0.01}, "threshold_shift_V": 1.726, "largest_force_left_eV_per_angstrom": 0.675, "dopants": {"Sc": {"effective_coordination_number": 5.31, "oxygen_bond_angstrom": 2.093, "share_of_its_oxygens_on_Si": 0.58, "share_of_its_oxygens_on_Hf": 0.58}, "Tb": {"effective_coordination_number": 5.67, "oxygen_bond_angstrom": 2.301, "share_of_its_oxygens_on_Si": 0.56, "share_of_its_oxygens_on_Hf": 0.63}}, "Si_O_Si_bridges": 39, "oxygens_on_one_Si": 18, "O_O_bonds": 0}, "structure_from_the_learned_potentials": {"cell_angstrom": [10.5, 10.5, 29.0], "elements": "O O O O O Si Si O Si Si Si Si O O O O O O Si O O O Si O Si Si O Si Si O O O O O O Si O O O O Si O O O O Si Si Si O O O Si Si Si O O O O O O O Si O O O Si O O Si Si O O Hf O O O Hf Hf O O O O Hf O O Hf O O Hf O Hf O O O Hf O O O O O Hf Hf O O O O O O O Hf O O O O O O O Hf Hf Hf Hf O O O O O Hf O O Hf Hf O O Hf Hf O O Hf Hf O Hf Hf O O Tb O O O O O O O O O Tb Sc Tb Tb O O Sc Tb O Tb", "tags": "00011101110100101100001110110011101000110001010010101100001001111000111112211211212111211122221112222112222221121112112221112222221211211211122111111111111111111111", "positions_angstrom": [[0.65, 7.372, 8.539], [7.923, 1.244, 8.768], [8.606, 9.774, 5.755], [9.418, 3.028, 9.978], [2.685, 10.284, 10.897], [7.867, 6.628, 9.929], [7.054, 9.508, 6.198], [6.667, 6.683, 11.004], [8.111, 2.814, 9.081], [5.826, 6.066, 12.267], [3.577, 5.791, 7.13], [3.212, 10.235, 12.448], [9.646, 9.429, 8.063], [1.666, 3.479, 5.203], [8.777, 8.015, 10.055], [0.365, 2.667, 7.301], [0.22, 4.045, 11.984], [4.462, 6.898, 12.45], [6.63, 6.561, 6.933], [2.725, 1.775, 6.824], [2.504, 6.864, 6.531], [7.392, 6.573, 8.378], [0.725, 2.434, 15.638], [0.174, 0.815, 11.214], [6.623, 3.4, 11.531], [6.426, 0.661, 8.505], [5.697, 0.457, 9.931], [9.39, 4.167, 11.151], [10.016, 9.482, 6.494], [9.395, 3.806, 5.43], [8.093, 3.798, 12.124], [8.968, 5.529, 10.349], [7.483, 10.282, 11.829], [0.58, 0.2, 6.312], [6.108, 1.992, 12.085], [1.262, 1.297, 7.314], [8.175, 3.65, 7.743], [7.003, 2.709, 5.504], [6.796, 3.342, 9.914], [0.446, 9.401, 16.627], [0.353, 3.848, 6.154], [1.536, 0.612, 8.743], [5.041, 6.431, 7.222], [4.849, 10.286, 12.362], [3.737, 4.37, 6.384], [1.881, 10.169, 16.536], [5.783, 1.675, 5.813], [3.136, 2.977, 5.819], [3.052, 9.569, 15.668], [4.432, 2.27, 5.086], [1.379, 3.454, 14.579], [7.929, 3.869, 6.157], [3.898, 7.681, 13.772], [1.249, 0.068, 10.251], [6.676, 9.743, 7.77], [6.801, 7.912, 6.028], [5.627, 1.62, 7.448], [6.175, 0.134, 5.371], [3.478, 6.532, 14.89], [0.434, 5.36, 6.771], [0.163, 8.031, 6.078], [10.114, 8.387, 9.175], [10.204, 9.597, 13.716], [5.533, 4.506, 11.966], [2.569, 0.998, 13.182], [0.928, 6.899, 6.984], [2.892, 5.455, 8.561], [7.207, 5.324, 6.046], [6.052, 0.466, 11.526], [9.915, 8.015, 14.069], [0.073, 3.36, 16.787], [9.031, 8.018, 15.488], [10.165, 2.716, 18.682], [1.561, 0.316, 21.901], [10.305, 8.421, 23.911], [6.755, 6.73, 20.187], [10.234, 7.853, 18.016], [3.308, 1.733, 22.384], [5.082, 3.968, 18.312], [0.009, 9.52, 19.455], [6.81, 0.363, 23.856], [3.108, 4.14, 16.669], [10.306, 6.981, 22.388], [6.834, 9.414, 19.908], [2.996, 4.317, 19.559], [8.558, 5.36, 19.865], [5.057, 8.096, 22.097], [3.371, 6.715, 20.31], [1.683, 0.242, 19.809], [5.18, 9.232, 17.986], [5.058, 9.569, 23.486], [8.568, 5.567, 21.902], [3.307, 0.363, 23.857], [8.554, 8.093, 22.1], [3.34, 2.85, 18.184], [3.501, 1.535, 20.156], [10.48, 4.309, 19.851], [6.804, 8.422, 23.914], [5.057, 2.847, 22.094], [6.809, 5.612, 23.856], [5.058, 4.318, 23.485], [1.539, 5.721, 19.836], [8.62, 1.356, 18.057], [10.31, 5.612, 23.861], [3.308, 5.614, 23.859], [3.308, 8.423, 23.912], [8.569, 0.316, 21.902], [1.56, 5.566, 21.902], [10.31, 0.361, 23.859], [7.094, 7.936, 14.591], [8.553, 3.992, 18.302], [8.558, 2.844, 22.099], [4.967, 6.625, 18.233], [6.784, 6.888, 16.332], [1.531, 1.97, 18.641], [1.557, 8.094, 22.101], [6.558, 6.167, 13.728], [6.775, 7.915, 18.463], [3.306, 6.984, 22.386], [6.805, 6.983, 22.388], [1.558, 9.568, 23.487], [8.452, 9.142, 17.964], [6.798, 4.212, 19.998], [1.685, 7.23, 18.443], [5.062, 0.32, 21.901], [10.31, 3.172, 23.909], [8.558, 9.567, 23.486], [6.806, 3.173, 23.91], [1.56, 2.844, 22.097], [1.56, 4.318, 23.486], [8.606, 10.482, 19.654], [3.31, 3.172, 23.911], [3.432, 9.474, 20.181], [4.99, 5.334, 19.826], [6.807, 1.734, 22.386], [8.461, 6.62, 18.271], [10.18, 1.405, 20.274], [8.561, 4.318, 23.486], [5.09, 0.175, 19.712], [6.791, 1.477, 20.047], [6.788, 2.881, 18.371], [10.309, 1.731, 22.385], [5.059, 5.569, 21.9], [10.215, 6.806, 20.167], [0.766, 2.14, 12.833], [7.064, 9.937, 15.333], [6.79, 3.866, 16.455], [0.036, 6.18, 16.828], [2.881, 8.777, 13.134], [8.602, 7.887, 13.035], [0.489, 6.862, 14.067], [0.426, 9.123, 10.361], [1.766, 1.29, 16.207], [10.063, 1.63, 14.842], [9.067, 10.389, 15.891], [3.448, 8.147, 18.724], [5.026, 10.26, 16.019], [1.578, 5.509, 15.383], [5.031, 1.441, 17.869], [2.458, 10.023, 18.053], [9.249, 9.561, 11.843], [8.535, 5.301, 16.458], [5.134, 8.484, 14.517], [5.058, 5.286, 16.293]]}, "structure_after_r2SCAN": {"cell_angstrom": [10.5, 10.5, 29.0], "elements": "O O O O O Si Si O Si Si Si Si O O O O O O Si O O O Si O Si Si O Si Si O O O O O O Si O O O O Si O O O O Si Si Si O O O Si Si Si O O O O O O O Si O O O Si O O Si Si O O Hf O O O Hf Hf O O O O Hf O O Hf O O Hf O Hf O O O Hf O O O O O Hf Hf O O O O O O O Hf O O O O O O O Hf Hf Hf Hf O O O O O Hf O O Hf Hf O O Hf Hf O O Hf Hf O Hf Hf O O Tb O O O O O O O O O Tb Sc Tb Tb O O Sc Tb O Tb", "tags": "00011101110100101100001110110011101000110001010010101100001001111000111112211211212111211122221112222112222221121112112221112222221211211211122111111111111111111111", "positions_angstrom": [[0.65, 7.372, 8.539], [7.923, 1.244, 8.768], [8.606, 9.774, 5.755], [9.427, 3.047, 10.022], [2.793, 10.281, 10.892], [7.904, 6.723, 9.889], [7.054, 9.508, 6.198], [6.808, 6.797, 11.068], [8.124, 2.827, 9.09], [6.018, 6.243, 12.369], [3.577, 5.791, 7.13], [3.378, 10.402, 12.413], [9.646, 9.429, 8.063], [1.666, 3.479, 5.203], [8.82, 8.095, 10.053], [0.365, 2.667, 7.301], [0.331, 4.439, 11.79], [4.69, 7.142, 12.543], [6.63, 6.561, 6.933], [2.725, 1.775, 6.824], [2.504, 6.864, 6.531], [7.392, 6.573, 8.378], [0.978, 2.87, 15.218], [0.35, 0.89, 11.231], [6.746, 3.541, 11.594], [6.426, 0.661, 8.505], [5.759, 0.546, 9.969], [9.447, 4.324, 11.061], [10.016, 9.482, 6.494], [9.395, 3.806, 5.43], [8.215, 4.001, 12.127], [8.99, 5.59, 10.174], [7.627, 10.374, 11.845], [0.58, 0.2, 6.312], [6.286, 2.102, 12.16], [1.262, 1.297, 7.314], [8.175, 3.65, 7.743], [7.003, 2.709, 5.504], [6.849, 3.399, 9.977], [1.176, 9.628, 16.326], [0.353, 3.848, 6.154], [1.536, 0.612, 8.743], [5.041, 6.431, 7.222], [5.008, 10.394, 12.333], [3.737, 4.37, 6.384], [2.398, 10.708, 16.312], [5.783, 1.675, 5.813], [3.136, 2.977, 5.819], [3.665, 10.547, 15.374], [4.432, 2.27, 5.086], [1.98, 3.709, 14.277], [7.929, 3.869, 6.157], [4.262, 8.07, 13.821], [1.363, 0.081, 10.245], [6.676, 9.743, 7.77], [6.801, 7.912, 6.028], [5.627, 1.62, 7.448], [6.175, 0.134, 5.371], [3.878, 7.037, 15.03], [0.434, 5.36, 6.771], [0.163, 8.031, 6.078], [10.155, 8.409, 9.166], [10.649, 9.687, 13.542], [5.7, 4.665, 12.139], [2.806, 1.232, 13.026], [0.928, 6.899, 6.984], [2.892, 5.455, 8.561], [7.207, 5.324, 6.046], [6.21, 0.591, 11.529], [10.301, 8.127, 13.932], [0.496, 3.981, 16.318], [9.511, 8.292, 15.374], [10.918, 3.465, 18.377], [2.311, 1.141, 21.679], [11.055, 9.246, 23.689], [7.494, 7.539, 19.977], [10.958, 8.477, 17.914], [4.058, 2.558, 22.162], [5.834, 4.741, 18.13], [0.723, 10.281, 19.265], [7.559, 1.188, 23.634], [3.814, 4.583, 16.468], [11.056, 7.806, 22.166], [7.573, 10.208, 19.644], [3.766, 5.101, 19.397], [9.315, 6.105, 19.645], [5.806, 8.921, 21.875], [4.106, 7.506, 20.121], [2.404, 1.021, 19.564], [5.88, 9.98, 17.747], [5.807, 10.394, 23.264], [9.318, 6.392, 21.68], [4.057, 1.188, 23.635], [9.304, 8.918, 21.878], [4.151, 3.554, 18.125], [4.211, 2.334, 19.955], [11.243, 5.025, 19.628], [7.553, 9.247, 23.692], [5.807, 3.672, 21.872], [7.559, 6.437, 23.634], [5.807, 5.143, 23.263], [2.272, 6.453, 19.61], [9.31, 2.15, 17.945], [11.06, 6.437, 23.639], [4.057, 6.439, 23.637], [4.058, 9.248, 23.69], [9.318, 1.141, 21.68], [2.31, 6.391, 21.68], [11.059, 1.186, 23.637], [7.493, 8.382, 14.442], [9.318, 4.74, 18.108], [9.308, 3.669, 21.877], [5.656, 7.402, 18.074], [7.329, 7.519, 16.232], [2.293, 2.715, 18.294], [2.307, 8.919, 21.879], [6.761, 6.471, 13.833], [7.494, 8.647, 18.212], [4.056, 7.808, 22.164], [7.555, 7.808, 22.166], [2.308, 10.393, 23.265], [9.213, 9.864, 17.721], [7.558, 5.013, 19.793], [2.435, 8.004, 18.305], [5.812, 1.145, 21.679], [11.059, 3.996, 23.687], [9.308, 10.392, 23.264], [7.556, 3.998, 23.688], [2.31, 3.669, 21.875], [2.31, 5.142, 23.264], [9.364, 11.247, 19.43], [4.06, 3.997, 23.689], [4.169, 10.304, 19.939], [5.736, 6.13, 19.627], [7.556, 2.559, 22.164], [9.143, 7.344, 18.051], [10.967, 2.204, 20.021], [9.311, 5.143, 23.264], [5.867, 0.943, 19.507], [7.492, 2.28, 19.906], [7.567, 3.648, 18.179], [11.059, 2.556, 22.163], [5.808, 6.394, 21.678], [10.943, 7.567, 19.956], [1.216, 2.602, 12.394], [7.694, 10.346, 15.075], [7.544, 4.537, 16.29], [0.845, 6.602, 17.008], [3.078, 9.011, 13.241], [8.96, 8.034, 12.941], [0.652, 6.808, 14.124], [0.491, 9.172, 10.337], [1.551, 1.582, 16.068], [10.353, 2.148, 14.302], [9.827, 10.723, 15.487], [4.176, 8.899, 18.539], [5.702, 10.956, 15.792], [2.139, 5.712, 15.367], [5.792, 2.175, 17.715], [3.034, 10.679, 17.806], [9.456, 9.757, 11.755], [9.304, 5.999, 16.182], [5.537, 8.922, 14.455], [5.731, 5.89, 16.081]]}, "notes_on_the_results": {"known_limit": "Where our DFT code holds a lanthanide's 4f shell in the core, it uses pslibrary's PAW files with an added f projector. That projector was set by agreement with VASP, so a repeat in VASP isn't wholly independent. "}, "run_times": ["melt and quench of 2 cells with the learned potential PET-MAD, 64 runs (164 atoms): 1,965 to 4,419 s each on 4 vCPUs (AMD EPYC, Intel Xeon).", "r²SCAN relaxation in our DFT code, 128 runs (164 atoms): 109 to 863 s each on 16 vCPUs (AMD EPYC, Intel Xeon).", "HSE06 single point in our DFT code, 4 runs (164 atoms): 542 to 845 s each on 16 vCPUs (AMD EPYC, Intel Xeon)."]}